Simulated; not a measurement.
{"formula": "Ag2IF", "space_group": "Cmce", "property": "Bader charges", "method": {"name": "r²SCAN+rVV10, with Bader's analysis of the density", "program": "our DFT code", "known_error": "In our tests on over 100 crystals, our DFT code's and VASP's mean charges of an element differed by 0.01 e in the median, and by about 0.3 e at most, in perchlorates, where our DFT code's match a calculation with all the electrons."}, "notes": ["A Bader charge is not an oxidation state: in a salt it's usually smaller, and in an alloy it also counts how the atoms share the space.", "Our own script averages the atoms' charges, and gives any maximum of the density on a bond between two like atoms of a non-metal or metalloid to those atoms.", "The values leave out spin–orbit coupling.", "The remaining notes are on the crystal's structure and ground state.", "r²SCAN+rVV10 puts Cu's and Ag's filled d levels too high, so such a compound's gap is typically 1 to 2 eV too narrow, and can close.", "With spin–orbit coupling a gap in r²SCAN+rVV10 is usually too narrow, so it needn't be nearer the real one than the gap without."], "caution": "The crystal's structure or ground state is in some doubt; see the notes after the results.", "structure": {"cell": {"a": 6.255, "b": 11.862, "c": 8.95}, "sites": [["Ag", "8e", 0.25, 0.1847, 0.25], ["Ag", "8f", 0, 0.1356, 0.6001], ["I", "8f", 0, 0.1472, 0.932], ["F", "8f", 0, 0.0576, 0.3511]], "relaxed_in": "r²SCAN+rVV10", "starting_structure": "a calculated one from the Alexandria database"}, "values": {"mean_charges_e": {"Ag": 0.53, "I": -0.29, "F": -0.76}, "mean_basin_volumes_Å3": {"Ag": 18.1, "I": 33.0, "F": 13.9}}, "ground_state": {"method": "r²SCAN+rVV10", "program": "our DFT code", "energy_above_hull_meV_per_atom": 29, "magnetic_order": "none"}, "notes_on_the_results": {"notes": ["The remaining notes are on the crystal's structure and ground state.", "The crystal's relaxation moved far from the starting structure.", "The crystal's strongest bonds, judged by their lengths, formed layers before its relaxation, and now form a three-dimensional network.", "The crystal lies 29 meV per atom above another structure of this formula, one built by analogy with a form of K₂IF, in space group P2_1/m."]}, "run_times": {"this_property": ["Our DFT code, r²SCAN+rVV10 single point with Bader charges (16 atoms, 144 k-points): 28 s on 16 vCPUs (Intel Xeon)."]}}